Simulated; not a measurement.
{"material": "amorphous SiO₂/largely crystalline HfO₂ with an oxide layer of Rb", "family": "dipole layers between amorphous silica and largely crystalline hafnia", "design": {"dopant": "Rb", "codopant": null, "share": 50}, "added_cations_1e14_per_cm2": {"Rb": 7.26}, "method": "Learned potentials made this structure. NEP89 quenched the two films, and PET-MAD relaxed them, and then, with every mass set to 25 u, melted the middle of the stack at 5000 K, held it at 3200 K for 4.5 ps, cooled it to 1400 K in 9 ps and then to 100 K, and relaxed it. r²SCAN at 500 eV (PAW, Γ point, dipole correction) then relaxed it for up to 12 steps, towards 0.12 eV/Å. Atoms tagged 0 stayed where the potentials put them, and those tagged 2 moved as one body. The undoped stacks' and crystalline oxides' values were calculated beforehand in the DFT code, with the same PAW files. A threshold shift is the vacuum step of a blank, which is the same stack with a layer of HfO₂, less this stack's.", "check_against_measurements": "This method missed its check: for six elements, differences between mean shifts were 0.32 V off, where 0.25 was allowed and predicting no change gives 0.44. That supports a large change's direction, and not its size. The other quantities are unchecked. No measured shift was compared for Rb.", "limits": "There is no silicon channel, gate metal or fixed charge, and the layer was put at the interface by hand. The potentials have no explicit long-range electrostatics. PET-MAD's energies favour large dipoles more than r²SCAN's do, so it probably exaggerates differences between layers. The slab's free faces can set its gap. The melt's height is fixed by an assumed volume for each oxide, which the added thickness mostly repeats.", "note": "This is one small glass. Its step scatters from glass to glass by 0.6 to 1.2 V, depending on the layer, so only the mean of many is a prediction. A state's shares are as the DFT code divides it among the atoms, and another division would give other shares.", "zero_of_the_shifts": "The blank only adds HfO₂ to HfO₂, which should shift nothing, yet its vacuum step lies 0.26 ± 0.05 V from that of the stack with no layer, for an unknown cause. So the zero of these shifts is unsure by about that much, and those from the blank were mostly more negative than the measured ones.", "threshold_shift_of_all_cells_V": {"mean": -2.166, "standard_error": 0.126, "cells": 112, "mean_from_the_stack_with_no_layer": -1.906}, "r2SCAN": {"vacuum_step_hafnia_less_silica_eV": 1.418, "slab_gap_eV": 2.103, "highest_filled_state_shares": {"O": 0.9, "Si": 0.0, "Hf": 0.06, "Rb": 0.05}, "lowest_empty_state_shares": {"O": 0.67, "Si": 0.28, "Hf": 0.0, "Rb": 0.05}, "threshold_shift_V": -2.8, "largest_force_left_eV_per_angstrom": 0.342, "dopants": {"Rb": {"effective_coordination_number": 4.2, "oxygen_bond_angstrom": 2.851, "share_of_its_oxygens_on_Si": 0.32, "share_of_its_oxygens_on_Hf": 0.68}}, "Si_O_Si_bridges": 47, "oxygens_on_one_Si": 2, "O_O_bonds": 0}, "structure_from_the_learned_potentials": {"cell_angstrom": [10.5, 10.5, 30.0], "elements": "O O O O O O O O Si O Si O O O Si O Si O O Si O Si O O Si Si Si O O O Si O O O Si O Si O O O Si O O O O O O O O Si Si Si Si O Si O O O O Si O O Si O Si O Si O O O Si Si Hf O O Hf Hf O O O O Hf O O O O O Hf O Hf O O O O Hf O O Hf O Hf O Hf O O O O O O Hf O O O O Hf Hf Hf O Hf O O Hf O O O Hf O Hf O O O Hf Hf O O Hf O Hf O O O Hf O Hf O O O O O Rb Rb Rb Rb Rb Rb Rb Rb", "tags": "001010101101101100101000000111100101010101101000101000101111001110101011212122221212212111121121211212122211222212112122112122122122112111121211111111111111", "positions_angstrom": [[5.346, 7.885, 5.752], [6.791, 5.822, 6.153], [6.0, 10.387, 10.323], [0.037, 2.566, 6.968], [6.293, 6.489, 12.135], [3.437, 4.273, 8.387], [8.351, 4.889, 12.47], [1.665, 0.792, 6.0], [2.227, 8.483, 10.381], [6.985, 2.165, 10.257], [1.586, 2.216, 6.762], [7.246, 5.059, 10.098], [0.526, 1.417, 10.227], [2.336, 8.826, 7.499], [7.333, 0.646, 9.743], [1.897, 3.704, 10.291], [7.77, 0.373, 6.601], [4.191, 5.452, 6.129], [5.812, 3.883, 11.885], [1.474, 7.513, 7.975], [2.364, 9.839, 14.405], [8.383, 5.905, 6.422], [7.542, 0.557, 8.197], [5.347, 9.317, 7.949], [9.937, 8.491, 6.212], [5.214, 8.133, 9.063], [2.143, 9.734, 6.138], [10.408, 0.294, 12.227], [6.859, 9.16, 12.375], [3.84, 8.51, 9.951], [10.294, 10.482, 10.566], [5.153, 6.782, 8.148], [8.458, 3.424, 8.288], [5.673, 1.357, 12.31], [2.932, 2.97, 9.202], [4.365, 9.689, 12.569], [5.375, 6.476, 6.551], [8.708, 7.318, 11.562], [8.534, 5.994, 8.048], [2.195, 8.651, 11.992], [9.028, 3.075, 6.79], [9.669, 6.74, 14.007], [9.872, 4.504, 10.001], [8.937, 9.77, 6.302], [0.424, 5.583, 11.968], [9.098, 7.178, 5.676], [3.725, 9.862, 5.696], [1.899, 6.135, 7.195], [8.704, 10.433, 10.308], [8.52, 4.809, 9.158], [7.141, 7.776, 11.515], [2.922, 4.879, 6.956], [5.168, 9.394, 6.32], [10.449, 7.977, 7.667], [5.7, 10.252, 11.933], [0.84, 8.941, 5.433], [6.514, 7.934, 10.025], [0.879, 9.423, 10.011], [0.463, 3.024, 12.246], [0.956, 1.534, 11.824], [6.382, 10.398, 5.887], [2.355, 1.893, 8.149], [0.549, 4.229, 11.062], [4.231, 2.459, 10.142], [5.583, 2.472, 11.076], [8.192, 1.866, 6.093], [2.781, 9.935, 12.916], [2.261, 3.598, 6.165], [1.744, 7.17, 9.548], [8.988, 4.465, 5.938], [9.467, 6.175, 12.588], [6.934, 5.05, 11.681], [3.992, 2.345, 24.141], [3.633, 5.331, 15.836], [2.703, 4.098, 24.511], [8.108, 9.466, 20.396], [1.327, 4.097, 23.042], [0.205, 9.348, 22.745], [7.984, 5.84, 22.551], [7.979, 9.342, 22.55], [10.389, 8.22, 17.188], [3.989, 9.345, 24.142], [7.229, 2.262, 18.842], [5.458, 5.846, 22.744], [5.143, 7.595, 24.563], [9.471, 6.091, 19.143], [2.731, 9.346, 22.559], [5.801, 7.66, 18.974], [7.665, 1.735, 15.972], [0.076, 4.328, 18.929], [6.787, 5.738, 18.756], [7.949, 7.594, 24.503], [6.794, 0.698, 20.969], [4.204, 6.228, 19.019], [1.326, 7.598, 23.043], [9.694, 8.378, 20.342], [2.698, 0.596, 24.513], [2.784, 9.46, 20.364], [1.945, 7.586, 20.838], [3.995, 5.845, 24.139], [1.648, 0.603, 20.963], [6.578, 4.097, 23.036], [7.262, 9.053, 18.675], [10.389, 7.598, 24.567], [5.145, 4.096, 24.564], [2.701, 7.598, 24.515], [5.191, 3.439, 17.808], [6.687, 3.957, 20.917], [9.237, 9.345, 24.134], [2.734, 5.849, 22.558], [0.207, 2.348, 22.745], [5.453, 9.348, 22.747], [5.498, 7.443, 17.003], [9.239, 2.347, 24.135], [8.28, 2.12, 20.536], [7.511, 3.263, 17.052], [5.141, 0.597, 24.566], [5.36, 2.828, 19.667], [7.948, 0.598, 24.499], [10.388, 0.596, 24.563], [5.105, 5.423, 17.028], [9.324, 0.579, 20.102], [7.95, 4.099, 24.512], [6.922, 7.488, 20.857], [6.57, 0.597, 23.034], [7.981, 2.354, 22.551], [0.384, 7.698, 18.932], [0.21, 5.848, 22.75], [10.392, 4.095, 24.565], [3.847, 3.916, 20.395], [1.324, 0.597, 23.041], [9.239, 5.844, 24.137], [1.325, 2.709, 18.685], [1.496, 5.832, 18.745], [6.573, 7.597, 23.033], [1.753, 9.256, 18.765], [2.806, 5.726, 20.312], [9.428, 3.774, 17.39], [6.662, 4.708, 15.972], [2.733, 2.343, 22.56], [7.93, 5.652, 20.339], [5.455, 2.348, 22.746], [2.366, 2.378, 20.343], [1.381, 4.197, 20.889], [3.988, 1.375, 19.671], [4.538, 8.998, 19.691], [9.233, 3.896, 20.368], [2.407, 0.945, 12.229], [5.671, 0.114, 17.138], [10.241, 0.56, 17.601], [8.318, 6.817, 16.41], [2.551, 2.951, 16.232], [8.278, 2.268, 13.528], [3.535, 6.113, 13.291], [10.144, 9.22, 14.623], [2.711, 7.949, 16.482]]}, "structure_after_r2SCAN": {"cell_angstrom": [10.5, 10.5, 30.0], "elements": "O O O O O O O O Si O Si O O O Si O Si O O Si O Si O O Si Si Si O O O Si O O O Si O Si O O O Si O O O O O O O O Si Si Si Si O Si O O O O Si O O Si O Si O Si O O O Si Si Hf O O Hf Hf O O O O Hf O O O O O Hf O Hf O O O O Hf O O Hf O Hf O Hf O O O O O O Hf O O O O Hf Hf Hf O Hf O O Hf O O O Hf O Hf O O O Hf Hf O O Hf O Hf O O O Hf O Hf O O O O O Rb Rb Rb Rb Rb Rb Rb Rb", "tags": "001010101101101100101000000111100101010101101000101000101111001110101011212122221212212111121121211212122211222212112122112122122122112111121211111111111111", "positions_angstrom": [[5.346, 7.885, 5.752], [6.791, 5.822, 6.153], [6.008, 10.389, 10.313], [0.037, 2.566, 6.968], [6.277, 6.479, 12.113], [3.437, 4.273, 8.387], [8.346, 4.9, 12.474], [1.665, 0.792, 6.0], [2.226, 8.473, 10.4], [6.996, 2.159, 10.251], [1.586, 2.216, 6.762], [7.238, 5.039, 10.084], [0.55, 1.386, 10.293], [2.336, 8.826, 7.499], [7.354, 0.638, 9.755], [1.884, 3.708, 10.269], [7.77, 0.373, 6.601], [4.191, 5.452, 6.129], [5.819, 3.877, 11.877], [1.474, 7.513, 7.975], [2.453, 9.708, 14.483], [8.383, 5.905, 6.422], [7.542, 0.557, 8.197], [5.347, 9.317, 7.949], [9.937, 8.491, 6.212], [5.214, 8.133, 9.063], [2.143, 9.734, 6.138], [10.394, 0.236, 12.268], [6.852, 9.152, 12.353], [3.834, 8.503, 9.926], [10.303, 10.455, 10.618], [5.153, 6.782, 8.148], [8.458, 3.424, 8.288], [5.657, 1.354, 12.294], [2.932, 2.97, 9.202], [4.362, 9.686, 12.545], [5.375, 6.476, 6.551], [8.689, 7.288, 11.521], [8.534, 5.994, 8.048], [2.197, 8.634, 12.0], [9.028, 3.075, 6.79], [9.649, 6.805, 13.996], [9.874, 4.495, 9.99], [8.937, 9.77, 6.302], [0.403, 5.576, 11.965], [9.098, 7.178, 5.676], [3.725, 9.862, 5.696], [1.899, 6.135, 7.195], [8.725, 10.419, 10.285], [8.52, 4.809, 9.158], [7.134, 7.767, 11.513], [2.922, 4.879, 6.956], [5.168, 9.394, 6.32], [10.449, 7.977, 7.667], [5.696, 10.244, 11.923], [0.84, 8.941, 5.433], [6.513, 7.932, 10.011], [0.88, 9.407, 10.014], [0.491, 3.019, 12.261], [0.932, 1.496, 11.913], [6.382, 10.398, 5.887], [2.355, 1.893, 8.149], [0.538, 4.212, 11.077], [4.236, 2.462, 10.133], [5.596, 2.464, 11.065], [8.192, 1.866, 6.093], [2.782, 9.874, 12.977], [2.261, 3.598, 6.165], [1.746, 7.168, 9.54], [8.988, 4.465, 5.938], [9.461, 6.196, 12.599], [6.944, 5.051, 11.675], [4.874, 1.51, 24.547], [4.499, 4.8, 15.96], [3.585, 3.263, 24.917], [9.012, 8.681, 20.792], [2.208, 3.262, 23.448], [1.086, 8.512, 23.151], [8.866, 5.005, 22.957], [8.861, 8.507, 22.956], [11.332, 7.408, 17.432], [4.871, 8.51, 24.548], [7.954, 1.6, 19.154], [6.339, 5.011, 23.15], [6.025, 6.76, 24.969], [10.353, 5.305, 19.594], [3.612, 8.51, 22.965], [6.643, 6.862, 19.445], [8.412, 1.158, 16.221], [0.937, 3.504, 19.388], [7.623, 4.885, 19.143], [8.83, 6.758, 24.909], [7.693, -0.205, 21.373], [5.041, 5.431, 19.382], [2.208, 6.763, 23.449], [10.688, 7.765, 20.535], [3.58, -0.24, 24.919], [3.612, 8.551, 20.799], [2.739, 6.742, 21.251], [4.876, 5.01, 24.545], [2.618, -0.225, 21.301], [7.46, 3.261, 23.442], [8.116, 8.226, 19.09], [11.271, 6.762, 24.973], [6.027, 3.26, 24.97], [3.582, 6.763, 24.921], [5.887, 2.869, 17.974], [7.535, 3.164, 21.31], [10.119, 8.51, 24.54], [3.616, 5.014, 22.964], [1.089, 1.512, 23.151], [6.335, 8.512, 23.152], [6.318, 6.799, 17.441], [10.121, 1.511, 24.541], [8.978, 1.327, 20.904], [8.386, 2.616, 17.41], [6.022, -0.239, 24.972], [6.15, 2.438, 19.861], [8.829, -0.237, 24.905], [11.269, -0.239, 24.969], [5.912, 4.826, 17.254], [10.114, -0.12, 20.401], [8.832, 3.263, 24.918], [7.832, 6.664, 21.242], [7.452, -0.238, 23.44], [8.863, 1.519, 22.957], [1.278, 6.858, 19.194], [1.092, 5.013, 23.156], [11.274, 3.259, 24.971], [4.688, 3.229, 20.952], [2.206, -0.238, 23.447], [10.121, 5.009, 24.543], [2.24, 1.93, 19.109], [2.362, 4.981, 19.101], [7.455, 6.762, 23.439], [2.769, 8.316, 19.074], [3.628, 4.942, 20.712], [10.311, 3.018, 17.782], [7.542, 4.078, 16.283], [3.614, 1.508, 22.966], [8.792, 4.825, 20.742], [6.336, 1.512, 23.152], [3.305, 1.593, 20.766], [2.222, 3.391, 21.273], [4.958, 0.859, 19.888], [5.429, 8.205, 20.238], [10.049, 3.065, 20.76], [2.375, 0.91, 12.349], [6.497, -0.531, 17.864], [11.424, -0.28, 18.174], [9.102, 6.255, 16.755], [3.342, 2.389, 16.665], [7.749, 2.506, 14.042], [3.588, 5.545, 13.571], [10.25, 9.175, 15.109], [3.542, 7.549, 16.606]]}, "run_times": ["melt and quench of 2 cells with the learned potential PET-MAD, 64 runs (156 atoms): 2,021 to 5,232 s each on 4 vCPUs (AMD EPYC, Intel Xeon).", "r²SCAN relaxation, 121 runs (156 atoms): 140 to 1,164 s each on 16 vCPUs (AMD EPYC, Intel Xeon).", "HSE06 single point, 4 runs (156 atoms): 389 to 1,005 s each on 16 vCPUs (AMD EPYC, Intel Xeon)."]}